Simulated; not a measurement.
{"fragment": "Ni(CH3N(CH2)CH2CH(CH3)O)", "formula": "NiC5H11NO", "face": "Ni(111)", "about": "Part of a network of reactions for the thermal atomic layer deposition of Ni on itself. The slab was cut from the crystal at rev-vdW-DF2's lattice (a = 3.497 Å), and is 6.1 Å thick, with its lowest 50% of atoms held. It's a magnet in rev-vdW-DF2, with up to 0.7 μB on an atom, and the learned potentials that proposed its structures take no spin. In rev-vdW-DF2's tests of this slab with Cl, CO and an adatom, a finer k-mesh than the energies' moved an energy of adsorption by up to 0.01 eV (0.8%), a wider cell (where the site was the same) by 0.007 eV (0.4%), and more held layers by 0.01 eV (0.6%), where the percentages are of those energies' mean size. r²SCAN+rVV10 makes the clean slab a stronger magnet than rev-vdW-DF2 does (0.81 μB an atom against 0.65), and can stand apart on it: counted from CH₄ and H₂, it puts a C atom 0.48 eV higher, against at most 0.13 on the pure metals without spin.", "method": "Plane-wave PAW DFT. rev-vdW-DF2 made the structures and vibrations, from starts that learned potentials proposed, and r²SCAN+rVV10, optB88-vdW and RPBE are single points on those structures. optB88-vdW is close kin to rev-vdW-DF2, so their agreement shows little, and RPBE has no dispersion, so it binds large fragments too weakly. A star marks what is adsorbed. Each fragment is alone in its cell on a clean face, where a film that grows is crowded and rough. Energies are electronic, with no zero-point energy unless they say so. The slab is Ni64, with its lowest 32 atoms held, in a cell of 0.85 nm² by 25 Å, with a dipole correction. Its k-mesh is 2×2 shifted for structures and 3×3 shifted for energies, which are extrapolated from a Gaussian smearing of 0.2 eV. Each energy had a search for lower electronic states. rev-vdW-DF2's also tested for a magnet, and the other methods have spin only where it found one. Free molecules and solids were relaxed in rev-vdW-DF2 too, in cells and meshes of their own, and each method has one cutoff for them and the slab. Atoms count as bonded within 1.22 times the sum of their covalent radii plus 0.1 Å, and hollows of different stacking aren't told apart. Wavenumbers are with the slab held still, so by the reduced mass the stretch of a bond to one of its atoms is too low, by up to about half where that atom is much the lighter.", "search": "The learned potential PET-MAD relaxed 112 starts, which were made by docking it at random sites. It then tried 96 changes to the lowest. Another learned potential relaxed 144 more starts. DFT relaxed 6 of the proposed structures. Its state came from none of those searches' starts, but from a second search or a saddle's descent.", "known_errors": ["Against 9 binding energies of H, O and small molecules on Ru, Rh and Ir, derived from measurements, the mean absolute error was 0.33 eV (29% of the mean size) in rev-vdW-DF2, 0.49 (43%) in r²SCAN+rVV10, 0.33 (29%) in optB88-vdW and 0.29 (25%) in RPBE. In rev-vdW-DF2, all of them were too strong. RPBE's error is mostly that of NH₃ and two alkanes, which it binds too weakly or not at all. In rev-vdW-DF2, 7 differences between them of over 0.2 eV (0.61 on average) were 25% off, and 100% had the right sign. So rev-vdW-DF2 missed our pass mark (0.2 eV and 25%, with differences under 50% off and 85% right in sign). Trends between faces are barely tested. No measured case had a halogen, a precursor or a large ligand, or was on Mo or a compound.", "In all 26 whole reactions that were checked against tabulated enthalpies (of metal halides, carbonyls and RuO₄), all four methods put the way from the gaseous precursor to the film too far uphill, by a mean 1.6 to 1.9 eV a molecule (47% to 57% of the mean size). Their spread doesn't show this error, and how it's shared among the steps is unknown.", "A random 75 early fragments were searched again, about three times as hard and from another seed. In rev-vdW-DF2 that found a state over 0.1 eV lower (3% of a mean formation energy) in 6 of them, by at most 0.8 eV. The larger ones among them had had about 50 to 65 starts on PET-MAD, where later ones have 112."], "first_starts_that_became_something_else_on_PET-MAD": {"NiH(CH3N(CH)CH2CH(CH3)O)*": 3, "Ni(CH3N(C)CH2CH(CH3)O)* + 2 H*": 1}, "formation_energy_eV": {"reaction": "Ni(solid) + 5 CH4(g) + NH3(g) + H2O(g) → Ni(CH3N(CH2)CH2CH(CH3)O)* + 7 H2(g)", "rev-vdW-DF2": 4.53, "r²SCAN+rVV10": 4.83, "optB88-vdW": 4.32, "RPBE": 7.08, "range": "2.76 eV, 53% of their mean size (0.51 eV without RPBE)", "signs": "agree"}, "in_rev-vdW-DF2": {"bonded": "Ni to 3 Ni; O to 3 Ni", "bonds_to_the_slab_Å": {"Ni1–Ni(s)": [2.29, 2.32, 2.38], "O19–Ni(s)": [1.98, 1.98, 1.99]}, "own_bonds_Å": {"Ni1–C2": 1.89, "Ni1–N5": 1.94, "C2–N5": 1.42, "N5–C6": 1.47, "N5–C10": 1.49, "C10–C13": 1.53, "C13–C15": 1.52, "C13–O19": 1.43}, "bader_charge_e": -0.23, "bader_charges_e": {"Ni1": 0.25, "C2": 0.19, "N5": -0.99, "C6": 0.31, "C10": 0.3, "C13": 0.5, "C15": 0.01, "O19": -1.05}, "work_function_eV": {"clean": 5.33, "with_it": 3.31}, "d_band_centre_of_the_bonded_atoms_when_clean_eV": -1.46, "moment_of_the_cell_μB": {"clean": 41.45, "with_it": 41.31}, "largest_move_of_a_slab_atom_Å": 0.12, "wavenumbers_cm-1": "51 65 69 100 135 158 174 200 217 228 239 258 297 344 390 445 470 506 516 548 595 800 831 869 891 915 987 1038 1042 1076 1104 1112 1197 1236 1275 1294 1309 1346 1362 1392 1401 1421 1426 1432 1437 1446 2895 2905 2913 2925 2973 2996 2998 3002 3003 3046 3095", "poses_and_their_eV_above_it_on_the_structures_mesh": [["Ni to 3 Ni; O to 3 Ni", 0.0], ["Ni to 3 Ni; O to 3 Ni", 0.11], ["Ni to 4 Ni; C to 1 Ni; O to 1 Ni", 0.46], ["Ni to 3 Ni; C to 1 Ni; O to 1 Ni", 0.49]], "structure_Å": "Ni1 0.00 0.00 1.79; C2 -0.32 0.21 3.64; H3 0.48 0.69 4.21; H4 -1.34 0.50 3.91; N5 -0.13 -1.16 3.34; C6 1.14 -1.78 3.73; H7 1.06 -2.19 4.75; H8 1.41 -2.58 3.02; H9 1.93 -1.02 3.70; C10 -1.32 -2.04 3.46; H11 -2.18 -1.50 3.01; H12 -1.52 -2.18 4.54; C13 -1.23 -3.42 2.81; H14 -0.30 -3.93 3.12; C15 -2.43 -4.26 3.25; H16 -3.37 -3.78 2.95; H17 -2.38 -5.25 2.76; H18 -2.43 -4.41 4.34; O19 -1.20 -3.33 1.38; Ni(s) -1.25 -0.47 -0.07; Ni(s) 1.34 -0.50 -0.04; Ni(s) 0.05 1.63 0.06; Ni(s) 0.10 -2.59 0.09; Ni(s) -1.19 -4.82 0.06; Ni(s) -2.49 -2.62 0.07"}, "run_times": ["a search for a fragment's poses with the learned potential PET-MAD (83 atoms): 731 s on 16 vCPUs (AMD EPYC).", "relaxations with a learned potential, and not DFT (83 atoms): 20 s on one shared H100.", "rev-vdW-DF2 relaxation of a slab, 7 runs (64 to 83 atoms): 78 to 804 s each on 16 vCPUs (AMD EPYC, Intel Xeon).", "rev-vdW-DF2 single point on a slab, with a search for lower electronic states, 3 runs (64 to 83 atoms): 123 to 237 s each on 16 vCPUs (AMD EPYC).", "r²SCAN+rVV10 single point on a slab, with a search for lower electronic states, 2 runs (64 to 83 atoms): 761 to 859 s each on 16 vCPUs (AMD EPYC, Intel Xeon).", "optB88-vdW single point on a slab, with a search for lower electronic states, 2 runs (64 to 83 atoms): 191 to 463 s each on 16 vCPUs (AMD EPYC, Intel Xeon).", "RPBE single point on a slab, with a search for lower electronic states, 2 runs (64 to 83 atoms): 132 to 187 s each on 16 vCPUs (AMD EPYC, Intel Xeon).", "rev-vdW-DF2 force constants of an adsorbate by finite differences in the DFT code, 4 runs (83 atoms): 608 to 2,396 s each on 16 vCPUs (AMD EPYC, Intel Xeon)."]}